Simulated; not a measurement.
{"formula": "Sr2Rh4Sn3", "space_group": "Cmce", "property": "Bader charges", "method": {"name": "r²SCAN, with Bader's analysis of the density", "program": "our DFT code", "known_error": "In our tests on over 100 crystals, our DFT code's and VASP's mean charges of an element differed by 0.01 e in the median, and by about 0.3 e at most, in perchlorates, where our DFT code's match a calculation with all the electrons."}, "notes": ["Sites are numbered by element in the order of the structure's list, and are given only where an element's atoms differ by 0.05 e or more.", "A Bader charge is not an oxidation state: in a salt it's usually smaller, and in an alloy it also counts how the atoms share the space.", "Our own script averages the atoms' charges, and gives any maximum of the density on a bond between two like atoms of a non-metal or metalloid to those atoms.", "Electrons between the atoms, as in an electride, count as an atom's unless the density has a maximum there.", "The values leave out spin–orbit coupling."], "structure": {"cell": {"a": 6.14, "b": 16.15, "c": 7.514}, "sites": [["Sr", "8f", 0, 0.1017, 0.4176], ["Rh", "8e", 0.25, 0.4302, 0.25], ["Rh", "8f", 0, 0.1758, 0.0185], ["Sn", "4a", 0, 0, 0], ["Sn", "8e", 0.25, 0.2677, 0.25]], "relaxed_in": "r²SCAN", "starting_structure": "a calculated one from the Alexandria database"}, "values": {"mean_charges_e": {"Sr": 1.33, "Rh": -0.85, "Sn": 0.25}, "charges_of_unlike_sites_e": {"Rh1": -0.82, "Rh2": -0.88, "Sn1": 0.09, "Sn2": 0.33}, "mean_basin_volumes_Å3": {"Sr": 17.7, "Rh": 22.1, "Sn": 20.9}}, "ground_state": {"method": "r²SCAN", "program": "our DFT code", "energy_above_hull_meV_per_atom": 38, "magnetic_order": "none"}, "run_times": {"this_property": ["Our DFT code, r²SCAN single point with Bader charges (18 atoms, 240 k-points): 21 s on 16 vCPUs (AMD EPYC)."]}}